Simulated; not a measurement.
{"formula": "Ag2HBr4", "space_group": "P-1", "property": "band gap", "method": {"name": "HSE06, without phonons or spin–orbit coupling", "program": "dft", "known_error": "In our tests HSE06 closed several narrow gaps, of up to 0.3 eV, and an optical one of 0.75 eV. A zero can also be false where the real crystal has a lower symmetry."}, "notes": ["The calculation keeps the crystal's symmetry, so it could miss a gap that needs orbitals or charges to order, or atoms to pair."], "caution": "The crystal's structure or ground state is in some doubt; see the notes after the results.", "values": {"band_gap_eV": 0.0}, "structure": {"cell": {"a": 6.523, "b": 7.644, "c": 7.926, "alpha": 62.74, "beta": 85.89, "gamma": 86.08}, "sites": [["Ag", "1a", 0, 0, 0], ["Ag", "1b", 0, 0, 0.5], ["Ag", "1c", 0, 0.5, 0], ["Ag", "1d", 0.5, 0, 0], ["H", "2i", 0.2442, 0.5403, 0.3607], ["Br", "2i", 0.2208, 0.8213, 0.8057], ["Br", "2i", 0.2568, 0.3162, 0.848], ["Br", "2i", 0.2732, 0.3634, 0.3339], ["Br", "2i", 0.2777, 0.8538, 0.3242]], "relaxed_in": "r²SCAN+rVV10", "starting_structure": "a calculated one from the Alexandria database"}, "ground_state": {"method": "r²SCAN+rVV10", "program": "dft", "energy_above_hull_meV_per_atom": 33, "band_gap_eV": 0.0, "magnetic_order": "none"}, "notes_on_the_results": {"notes": ["The remaining notes are on the crystal's structure and ground state.", "By the formula's charges, there are holes on its Ag or its anions, which r²SCAN+rVV10 may spread too far. So the real crystal may have moments or a gap, as most other salts with such holes do in our calculations."]}, "run_times": {"this_property": ["HSE06 single point with band energies (14 atoms, 48 k-points, bands at 11 k-points): 43 s on 32 vCPUs (Intel Xeon).", "HSE06 single point (14 atoms, 48 k-points): 29 s on 32 vCPUs (Intel Xeon).", "Together these used 38 vCPU-minutes."]}}